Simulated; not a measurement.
{"formula": "Mg2IrCu", "space_group": "P4/mmm", "property": "Mössbauer parameters", "of": {"nucleus": "193Ir"}, "method": {"name": "r²SCAN", "program": "dft", "known_error": "These runs use's own PAW data, which differ from the ground state's."}, "notes": ["Spin–orbit coupling is left out, which can move the gradients at and beside Ir. In our tests it moved some heavy elements' by next to nothing, and Bi's in Bi₂Se₃ by over half."], "caution": "The crystal's structure or ground state is in some doubt; see the notes after the results.", "values": {"sites": {"Ir": {"isomer_shift_mm_per_s": -0.25, "quadrupole_splitting_mm_per_s": 1.08, "Vzz_1e21_V_per_m2": 6.99, "asymmetry": 0, "Vzz_axis": "along c (towards a neighbouring Cu)"}}}, "structure": {"cell": {"a": 3.175, "c": 5.915}, "sites": [["Mg", "2g", 0, 0, 0.2426], ["Ir", "1c", 0.5, 0.5, 0], ["Cu", "1d", 0.5, 0.5, 0.5]], "relaxed_in": "r²SCAN", "starting_structure": "a calculated one from the Open Quantum Materials Database"}, "ground_state": {"method": "r²SCAN", "program": "dft", "energy_above_hull_meV_per_atom": 55, "magnetic_order": "none"}, "notes_on_the_results": {"notes": ["The parameters are for atoms at rest. Velocities are for the γ ray of 73 keV. The splitting has the sign of eQVzz, for the ground level's tabulated quadrupole moment Q of +751 mb (Stone, IAEA, INDC(NDS)-0833, 2021).", "By Löwdin's projections in the DFT code, Ir's d orbitals hold 8.66 electrons, and dxy + dx²−y² − (dxz + dyz)/2 − dz² is −0.06, with z along the axis of Vzz. These counts move charge from anions to cations, so they compare only between sites with like neighbours, and to about 0.03 electron. A positive imbalance makes Vzz more positive, but uneven p orbitals, which aren't counted, often outweigh it.", "The isomer shift is against Ir metal, from the density at the nucleus by a straight line that is fitted to the measured shifts of 7 sites. So few sites make the known error itself unsure, and five of them are complex ions, which we calculated in salts of our own choice.", "The remaining notes are on the crystal's structure and ground state.", "Another structure of this formula, one built by analogy in space group Fm-3m, lies 21 meV per atom below the crystal."]}, "run_times": {"this_property": ["r²SCAN single point with electric field gradients (4 atoms, 16,250 k-points): 79 s on 4 vCPUs (Intel Xeon).", "r²SCAN single point with electric field gradients on a coarser k-mesh as a check (4 atoms, 6,498 k-points): 24 s on 4 vCPUs (Intel Xeon).", "r²SCAN single point (4 atoms, 3,584 k-points): 31 s on 4 vCPUs (Intel Xeon).", "Together these used 8.9 vCPU-minutes."]}}